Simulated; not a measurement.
{"material": "amorphous Hf₅₃Mg₄₇ oxide", "family": "amorphous high-κ oxides", "design": {"base": "Hf", "second": "Mg", "second_percent": 47, "third": null, "third_percent": 0, "fourth": null, "fourth_percent": 0, "nitrogen": 0}, "nominal_atomic_percent": {"Hf": 20.95, "Mg": 18.58, "O": 60.47}, "method": "One cell of this glass, which learned potentials quenched from the melt and DFT then relaxed. One cell's values scatter about the glass's. Springs kept the hot anions from pairing. So fast a quench leaves more disorder than a real glass has, and the composition may really crystallise or unmix. VASP then calculated the cells in r²SCAN+rVV10 at one k-point, without spin. A cell counts as relaxed if no force is over 0.15 eV/Å. A learned potential proposes how the ions follow a strain or a field, and directions in which it slides are pinned. That can leave one cell's modulus a fifth too high. The moduli are Voigt's averages, an upper bound. Neighbours are counted within 1.32 times the cation's usual distance to its three nearest anions, and their means are over the cations. The mean bond length averages each kind of bond's median. The formation energy is from the elements' crystals and molecules, whose runs had their own cutoff and k-meshes, with no correction. The electrons' responses are plain r²SCAN's. The spectrum is of independent electrons on a finer mesh, with the empty bands raised by HSE06's shift. Tauc's line is fitted where α is 30,000 to 200,000 per cm, and no gap is given where it ends well below the cells' lowest transitions. The index is at 633 nm, from ε∞ in a finite field, with that spectrum's dispersion.", "check_against_measurements": {"summary": "Against measurements on dense films and bulk glasses of oxides and oxynitrides, this method's mean error, and its root-mean-square error in a change, were: density 1% low and 5% (45 cases); Young's modulus 18% low and 21% (29 cases); index 1% high and 3% (34 cases); dielectric constant κ 3% low and 37% (76 cases); Tauc gap 13% low and 23% (31 cases, and 1 with no value). Over amorphous materials of all sorts, they were 1% high and 2% for 50 bond lengths, and 1% high and 13% for 53 coordination numbers. No formation energy or thermal conductivity was compared.", "properties": {"density": {"bar": "met", "least_change_taken_as_resolved": "12%"}, "Young's modulus": {"bar": "missed, with an error in a change of 21% (23% among films), against a bar of 11% and 64% for predicting no change", "least_change_taken_as_resolved": "26%"}, "refractive index": {"bar": "missed, with an error in a change of 4.1% among films, against a bar of 3.5% and 19% for predicting no change", "least_change_taken_as_resolved": "7%"}, "dielectric constant κ": {"bar": "missed, with an error in a change of 37% (45% among films), against a bar of 15% and 90% for predicting no change", "least_change_taken_as_resolved": "57%"}, "Tauc gap": {"bar": "missed, with an error in a change of 23%, against a bar of 9% and 39% for predicting no change", "least_change_taken_as_resolved": "26%"}, "mean bond length": {"bar": "missed, with an error in a change of 2.7% among films, against a bar of 2% and 22% for predicting no change", "least_change_taken_as_resolved": "4%"}, "mean coordination number": {"bar": "missed, with an error in a change of 13% (15% among films), against a bar of 10% and 69% for predicting no change", "least_change_taken_as_resolved": "17%"}}}, "atoms_in_the_cell": {"Hf": 21, "Mg": 19, "O": 61}, "density_g_per_cm3": 7.246, "youngs_modulus_gpa": 146.606, "mean_coordination": 5.675, "mean_bond_length_angstrom": 2.076, "formation_energy_ev_per_atom": -3.431, "bulk_modulus_gpa": 133.506, "shear_modulus_gpa": 55.66, "failures": [], "structure_from_the_learned_potential": {"cubic_cell_side_angstrom": 10.599, "positions_angstrom": {"Hf": [[1.299, 2.144, 9.993], [6.77, 1.78, 6.293], [0.418, 5.063, 1.337], [5.943, 3.2, 10.364], [3.098, 1.576, 5.192], [7.803, 7.136, 4.959], [6.246, 1.859, 3.07], [0.33, 6.97, 7.501], [4.21, 7.374, 2.857], [0.312, 3.021, 3.837], [5.144, 4.569, 5.399], [4.028, 0.181, 0.311], [10.311, 0.978, 6.223], [1.612, 4.258, 7.104], [5.323, 9.598, 5.355], [9.31, 10.216, 2.962], [10.419, 9.745, 10.32], [1.034, 8.055, 2.237], [7.881, 8.989, 7.9], [3.36, 5.333, 10.314], [5.547, 7.896, 10.423]], "Mg": [[5.839, 5.088, 2.145], [2.014, 9.193, 5.036], [8.74, 4.306, 6.337], [6.106, 5.494, 7.96], [8.7, 1.296, 8.787], [1.715, 9.869, 7.904], [2.471, 8.27, 10.182], [1.527, 0.419, 2.197], [3.108, 3.108, 2.293], [4.913, 10.548, 8.214], [8.206, 4.221, 3.303], [8.939, 2.214, 0.995], [8.544, 7.276, 2.071], [9.259, 4.357, 9.306], [8.092, 6.588, 9.815], [4.216, 2.818, 7.912], [3.496, 7.3, 7.379], [7.068, 0.209, 0.358], [0.266, 5.963, 4.521]], "O": [[1.788, 4.03, 0.271], [4.647, 5.509, 3.658], [0.688, 9.67, 3.496], [0.849, 2.75, 5.839], [8.391, 8.639, 3.604], [4.449, 2.518, 3.808], [5.964, 3.407, 7.058], [9.786, 3.531, 2.16], [7.252, 7.524, 0.705], [9.616, 5.697, 0.12], [6.938, 3.453, 1.853], [1.54, 4.393, 3.054], [2.264, 2.765, 8.432], [6.579, 7.435, 8.711], [4.678, 4.436, 9.122], [9.778, 8.758, 1.42], [3.627, 10.294, 4.44], [1.948, 5.73, 8.535], [8.536, 10.051, 9.711], [3.87, 7.178, 9.416], [7.144, 5.521, 6.049], [10.183, 4.817, 7.633], [4.454, 9.017, 6.987], [9.653, 4.382, 4.637], [1.644, 0.303, 6.169], [3.408, 3.503, 6.108], [0.437, 0.582, 8.919], [7.297, 4.688, 9.441], [4.76, 6.392, 1.104], [2.415, 7.682, 3.669], [8.748, 2.248, 6.962], [4.213, 8.9, 1.293], [7.489, 6.01, 3.196], [6.55, 0.544, 4.647], [7.0, 3.153, 4.588], [2.582, 1.505, 0.913], [1.464, 5.807, 5.958], [4.669, 1.131, 6.531], [7.069, 8.585, 6.118], [5.547, 8.112, 4.039], [9.763, 1.178, 4.316], [9.661, 7.029, 5.704], [10.009, 2.756, 9.942], [9.142, 7.471, 8.365], [4.608, 5.912, 6.643], [10.389, 6.528, 2.708], [5.437, 1.137, 1.385], [4.8, 1.714, 9.475], [1.757, 8.237, 6.764], [3.133, 10.111, 9.241], [7.529, 1.952, 10.195], [6.922, 0.289, 7.658], [4.429, 3.928, 1.03], [1.918, 1.792, 3.5], [1.915, 6.66, 0.942], [5.715, 9.84, 9.966], [1.669, 9.48, 0.913], [10.407, 0.747, 1.212], [7.894, 0.772, 2.128], [9.451, 10.006, 6.974], [0.811, 8.428, 9.157]]}}, "structure_relaxed_by_dft": {"cubic_cell_side_angstrom": 10.592, "positions_angstrom": {"Hf": [[1.299, 2.139, 9.986], [6.776, 1.787, 6.289], [0.415, 5.051, 1.338], [5.924, 3.19, 10.364], [3.086, 1.576, 5.197], [7.773, 7.141, 4.944], [6.248, 1.857, 3.07], [0.325, 6.964, 7.505], [4.223, 7.368, 2.855], [0.304, 3.009, 3.839], [5.143, 4.556, 5.387], [4.02, 0.176, 0.318], [10.314, 0.983, 6.249], [1.623, 4.263, 7.091], [5.327, 9.604, 5.364], [9.313, 10.209, 2.961], [10.41, 9.739, 10.306], [1.039, 8.042, 2.225], [7.864, 8.98, 7.905], [3.348, 5.33, 10.305], [5.538, 7.892, 10.41]], "Mg": [[5.849, 5.095, 2.131], [2.016, 9.187, 5.022], [8.735, 4.325, 6.337], [6.091, 5.487, 7.953], [8.665, 1.286, 8.776], [1.726, 9.856, 7.895], [2.468, 8.265, 10.171], [1.527, 0.414, 2.2], [3.116, 3.107, 2.314], [4.909, 10.559, 8.215], [8.201, 4.218, 3.301], [8.933, 2.206, 0.987], [8.545, 7.274, 2.069], [9.249, 4.344, 9.299], [8.083, 6.582, 9.814], [4.214, 2.82, 7.907], [3.499, 7.3, 7.371], [7.063, 0.206, 0.367], [0.247, 5.96, 4.523]], "O": [[1.774, 4.026, 0.246], [4.665, 5.505, 3.65], [0.691, 9.658, 3.49], [0.869, 2.741, 5.836], [8.393, 8.63, 3.603], [4.45, 2.521, 3.812], [5.964, 3.407, 7.058], [9.778, 3.517, 2.159], [7.249, 7.532, 0.705], [9.605, 5.686, 0.121], [6.928, 3.451, 1.853], [1.54, 4.377, 3.043], [2.256, 2.756, 8.414], [6.566, 7.423, 8.7], [4.669, 4.432, 9.114], [9.781, 8.747, 1.411], [3.628, 10.29, 4.438], [1.944, 5.73, 8.53], [8.524, 10.041, 9.709], [3.864, 7.177, 9.403], [7.126, 5.519, 6.037], [10.179, 4.818, 7.629], [4.447, 9.021, 6.994], [9.645, 4.372, 4.64], [1.65, 0.299, 6.168], [3.411, 3.5, 6.102], [0.437, 0.58, 8.891], [7.284, 4.684, 9.449], [4.762, 6.387, 1.092], [2.436, 7.695, 3.651], [8.75, 2.251, 6.963], [4.225, 8.895, 1.303], [7.483, 6.005, 3.184], [6.555, 0.544, 4.646], [6.994, 3.157, 4.586], [2.576, 1.508, 0.912], [1.46, 5.809, 5.944], [4.678, 1.133, 6.515], [7.062, 8.589, 6.12], [5.558, 8.112, 4.046], [9.767, 1.171, 4.326], [9.63, 7.017, 5.707], [10.003, 2.744, 9.939], [9.132, 7.47, 8.378], [4.596, 5.904, 6.633], [10.382, 6.518, 2.704], [5.43, 1.153, 1.376], [4.786, 1.71, 9.463], [1.753, 8.23, 6.752], [3.128, 10.107, 9.241], [7.513, 1.948, 10.19], [6.92, 0.296, 7.664], [4.414, 3.928, 1.033], [1.921, 1.785, 3.499], [1.919, 6.651, 0.934], [5.711, 9.838, 9.958], [1.679, 9.476, 0.907], [10.403, 0.738, 1.206], [7.892, 0.779, 2.132], [9.438, 9.998, 6.977], [0.813, 8.416, 9.15]]}}, "run_times": ["melt and quench on the learned potential PET-MAD-S 1.6 (with VASP's single points, to correct its pressure), 6 runs (99 to 101 atoms): 4,007 to 9,960 s each on 4 vCPUs (AMD EPYC, Intel Xeon).", "r²SCAN+rVV10 relaxation in VASP, 6 runs (99 to 101 atoms): 254 to 667 s each on 16 vCPUs (AMD EPYC, Intel Xeon).", "r²SCAN response to a field in VASP, 4 runs (99 to 101 atoms): 971 to 1,670 s each on 16 vCPUs (AMD EPYC).", "r²SCAN+rVV10 force constants in VASP, 4 runs (99 to 101 atoms): 650 to 1,097 s each on 16 vCPUs (AMD EPYC, Intel Xeon).", "r²SCAN+rVV10 elastic constants in VASP, 6 runs (99 to 101 atoms): 753 to 2,089 s each on 16 vCPUs (AMD EPYC, Intel Xeon).", "HSE06 levels in VASP, 4 runs (99 to 101 atoms): 145 to 218 s each on 16 vCPUs (AMD EPYC, Intel Xeon).", "r²SCAN optical spectrum in VASP, 4 runs (99 to 101 atoms): 439 to 863 s each on 16 vCPUs (AMD EPYC, Intel Xeon)."]}